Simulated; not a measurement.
{"formula": "BaAgSeF", "space_group": "P4/nmm", "property": "point defect", "of": {"defect": "Sr on Ag's site"}, "method": {"name": "HSE06 supercell at one k-point, with the atoms held where r²SCAN left them after a search in PBEsol, and corrected for its size", "program": "VASP 6.6.1, with our DFT code for the band gap and the permittivities, and pydefect 0.10.1 for the correction"}, "notes": ["Charges from +1 to −1 were calculated, in a supercell of 48 atoms whose images lie 9.7 Å apart. There, at one mean-value k-point, away from Γ, VASP relaxed nine defect structures with PBEsol, and then, with r²SCAN, the best at each charge that the defect held. A relaxation stops, often at its first step in the second functional, once it is predicted to gain under 4 meV more in the first or 8 meV in the second, and that gain is counted. One that runs out of steps may have up to 50 meV left. The size correction (after Kumagai and Oba) uses a static permittivity of 12.7 to 14.8 by axis.", "Only the nearest neighbours are listed, so longer bonds may be left out.", "A shallow level's depth isn't the hybrid's own, since the model takes its mass and permittivity from the study in r²SCAN.", "The remaining notes are on the crystal's structure and ground state.", "r²SCAN puts Cu's and Ag's filled d levels too high, so such a compound's gap is typically 0.6 to 1.1 eV too narrow, and can close."], "values": {"host_band_gap_eV": 2.27, "stable_charges": [1, 0], "further_charges_may_be_stable": true, "transition_levels": [{"charges": "+1/0", "above_valence_band_eV": 2.24, "below_conduction_band_eV": 0.02, "kind": "shallow donor"}]}, "structure": {"origin_choice": 2, "cell": {"a": 4.354, "c": 9.489}, "sites": [["Ag", "2a", 0.75, 0.25, 0], ["Ba", "2c", 0.25, 0.25, 0.3411], ["Se", "2c", 0.25, 0.25, 0.8185], ["F", "2b", 0.75, 0.25, 0.5]], "relaxed_in": "r²SCAN", "starting_structure": "a calculated one from the Materials Project"}, "ground_state": {"method": "r²SCAN", "program": "our DFT code", "energy_above_hull_meV_per_atom": 0, "magnetic_order": "none"}, "notes_on_the_results": {"notes": ["VASP then ran HSE06 on four of the defect's structures and on the perfect cell, with the atoms held. Those are the states that were stable in r²SCAN or might become so, and the hybrid hasn't tested any other charge. The valence-band top is the perfect cell's highest level, moved by r²SCAN's step from its k-point to the true top, and the gap of 2.3 eV is HSE06's by our DFT code.", "As the Fermi level rises through the gap, the defect's charge goes from +1 to 0. (+1/0) is shallow: no deeper state of its electron was found, and a hydrogen-like model with a calculated band mass of 0.34 free-electron masses binds it by roughly 0.023 eV. No negative state was found to be stable in the gap (but no starting structure put a second electron into the first one's distortion).", "Counting from the valence-band top, the study from r²SCAN's energies, in the same gap, has (+1/0) at 2.07 eV. That study's energy at a charge of 0 isn't plain r²SCAN's, whose self-interaction tends to spread a carrier. The trapped electron's energy is taken from its orbital, as calculated in the same structure without that carrier. Not all of that study's levels are settled.", "At a charge of +1, it has 4 Se at 2.87 Å and 4 Ag at 3.25 to 3.29 Å, where Ag had 4 Se at 2.78 Å and 4 Ag at 3.08 Å."], "on_the_method": {"known_error": "Twenty donors' levels were 0.13 eV from measured ones on average, but the eight deeper than 0.1 eV were 0.3 off and the worst 1.2."}}, "run_times": {"this_property": ["Our DFT code, r²SCAN single point (8 atoms, 64 k-points): 11 s on 4 vCPUs (AMD EPYC).", "Our DFT code, HSE06 single point (8 atoms, 64 k-points): 13 s on 16 vCPUs (AMD EPYC).", "Our DFT code, r²SCAN single point with band energies (8 atoms, 147 k-points, bands at 4 k-points): 11 s on 4 vCPUs (AMD EPYC).", "Our DFT code, r²SCAN DFPT Γ-point phonons, permittivity and Born charges with their ground state (8 atoms, 72 k-points, further k-points of its own for the field's response): 31 s on 16 vCPUs (AMD EPYC).", "pydefect, finite-size charge corrections, 13 runs: 2 to 3 s each on 4 vCPUs, summing to 35 s.", "Its runs, timed or not, include those on the perfect crystal, and the semilocal search for the defect's structures."]}}